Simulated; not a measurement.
{"material": "amorphous Co₄₃Cu₁₄.₂Nb₁₄.₂Ti₁₄.₂Zr₁₄.₂", "nominal_atomic_percent": {"Co": 43.0, "Cu": 14.2, "Nb": 14.2, "Ti": 14.2, "Zr": 14.2}, "how_its_cells_were_made": "The learned potential PET-OMat-S 1.0 cooled 4 melts of about 98 atoms (starting temperature 1900 to 2100 K) at 15 to 17 K/ps, with its pressure corrected to DFT's, to 45% of their starting temperature, and then to 300 K in a few ps. VASP, in r²SCAN at one k-point, with collinear spin from a ferromagnetic start, then relaxed each glass's atoms and volume at 0 K. So fast a quench leaves more disorder than a real glass has, and the composition may really crystallise or unmix.", "cell": "Number 1 of 4. One cell's values scatter about the glass's.", "atoms_in_the_cell": {"Co": 42, "Cu": 14, "Nb": 14, "Ti": 14, "Zr": 14}, "structure": {"method": "A learned potential's quench, relaxed in r²SCAN by VASP.", "cubic_cell_side_angstrom": 11.211, "positions_angstrom": {"Co": [[5.34, 2.13, 8.58], [2.43, 1.24, 1.59], [3.56, 0.55, 8.17], [1.21, 6.04, 11.21], [9.87, 5.07, 8.17], [5.42, 9.46, 0.96], [3.28, 3.21, 7.77], [2.57, 2.62, 3.48], [5.3, 9.57, 7.8], [3.11, 8.29, 3.87], [2.49, 4.36, 9.64], [1.4, 8.63, 10.18], [8.52, 6.92, 1.04], [10.52, 10.08, 5.27], [0.07, 2.53, 2.18], [3.71, 5.6, 7.07], [1.13, 6.34, 2.58], [7.05, 2.64, 2.98], [3.82, 10.34, 5.78], [8.78, 3.39, 9.78], [4.26, 8.8, 10.06], [4.68, 0.6, 0.73], [7.61, 8.24, 2.67], [5.18, 7.26, 8.46], [7.17, 4.78, 11.07], [3.02, 4.16, 5.38], [7.58, 1.98, 5.82], [6.7, 8.64, 9.69], [9.25, 4.04, 3.3], [5.08, 5.62, 4.93], [9.88, 0.34, 1.48], [6.94, 7.07, 4.89], [8.28, 0.67, 10.93], [1.45, 11.2, 6.62], [6.32, 5.86, 6.92], [1.88, 7.4, 7.43], [10.46, 2.92, 7.92], [5.69, 1.09, 4.47], [8.84, 8.52, 5.26], [9.32, 8.15, 9.85], [9.67, 5.55, 10.74], [0.95, 2.48, 5.8]], "Cu": [[1.81, 6.48, 5.01], [9.82, 3.82, 5.76], [8.4, 10.26, 9.03], [8.72, 6.13, 6.41], [1.22, 11.03, 9.26], [8.27, 10.69, 6.6], [4.52, 4.5, 0.39], [10.89, 7.2, 6.28], [0.62, 8.54, 3.34], [7.71, 1.29, 8.5], [10.59, 10.15, 10.71], [5.39, 3.46, 6.49], [0.98, 10.15, 1.5], [5.0, 3.37, 4.17]], "Nb": [[6.48, 2.44, 10.73], [3.36, 1.63, 5.72], [10.62, 5.0, 1.6], [8.12, 9.4, 0.36], [4.35, 7.78, 6.06], [0.66, 4.15, 4.02], [0.03, 6.75, 9.11], [5.31, 7.85, 3.07], [10.25, 1.02, 6.52], [2.06, 3.82, 1.11], [0.11, 3.75, 10.13], [8.94, 2.69, 1.03], [9.54, 9.81, 2.97], [5.77, 10.99, 9.91]], "Ti": [[3.0, 6.73, 9.5], [2.87, 9.41, 8.11], [10.05, 1.16, 9.39], [7.31, 8.32, 7.26], [4.63, 2.47, 1.94], [0.65, 1.22, 0.25], [7.4, 4.34, 4.95], [5.84, 0.53, 6.92], [2.96, 10.54, 10.97], [10.8, 7.83, 0.79], [1.41, 1.93, 8.18], [3.44, 2.07, 10.28], [7.76, 3.61, 7.64], [1.56, 9.07, 5.61]], "Zr": [[10.72, 9.46, 7.88], [3.52, 5.43, 2.99], [6.89, 0.28, 2.0], [2.75, 7.98, 1.24], [0.9, 0.5, 3.84], [9.16, 1.54, 3.9], [5.68, 6.99, 0.14], [5.18, 4.62, 9.03], [3.85, 10.75, 3.09], [7.82, 6.24, 9.19], [9.63, 6.64, 3.78], [6.91, 5.11, 2.28], [6.51, 9.85, 4.76], [1.1, 4.83, 7.12]]}}, "density": {"method": "The volume that VASP's r²SCAN gave after the learned potential's quench.", "known_error": "Against 31 measured amorphous metals it was 3% high on average, and its root-mean-square error in a change was 9%.", "g_per_cm3": 7.79}}